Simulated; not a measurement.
{"formula": "Sn4GeSe5", "space_group": "I4", "property": "Seebeck coefficient against doping and temperature", "of": {"carriers": "electrons"}, "method": {"name": "Boltzmann equation at a constant relaxation time, on r²SCAN's bands with spin–orbit coupling and without rVV10", "program": "The DFT code and BoltzTraP2 26.3.1", "known_error": "In our tests on 18 doped crystals with gaps under 1 eV in r²SCAN, it missed 76 measured coefficients by 24 μV/K in the median, and nine in ten by under 100."}, "notes": ["BoltzTraP2 interpolated the bands from 670 k-points that symmetry leaves distinct, and misses further points near the edges by about 6 meV.", "The undoped values hang on the gap, and the coefficient above all on the assumption that electrons and holes have the same relaxation time. At 300 K they hold only for a perfect crystal, since a real one's defects can outnumber so few carriers.", "Each mass is that of one parabolic band with as many electrons and the same conductivity or Seebeck coefficient. Those are of the electrons alone, and count the undoped crystal's own among them.", "The values without an axis are for grains of all orientations side by side.", "While one sign of carrier conducts, the coefficient depends on how the relaxation time changes with energy, and not on its length. The second set of values has scattering in proportion to the density of states, which in doped crystals missed measurements by more, nearly always falling short, and sometimes had the wrong sign.", "Doping only moves the Fermi level in the static crystal's bands, which is crude at 10²¹ per cm³. Phonon drag and polarons are left out, and whether the crystal can be so doped or so heated isn't calculated.", "The remaining notes are on the crystal's structure and ground state.", "With spin–orbit coupling a gap in r²SCAN+rVV10 is usually too narrow, so it needn't be nearer the real one than the gap without."], "caution": "Some of these results are doubtful; see the notes after them.", "values": {"net_doping_per_cm3": [1e+18, 1e+19, 1e+20, 1e+21], "seebeck_coefficient_microvolt_per_K": {"300 K": [-431, -241, -76, -26], "600 K": [-78, -262, -152, -58], "900 K": [-8, -79, -194, -89]}, "seebeck_coefficient_with_scattering_by_density_of_states_microvolt_per_K": {"300 K": [-399, -212, -41, -1], "600 K": [-91, -221, -87, -5], "900 K": [-50, -92, -119, -14]}, "seebeck_coefficient_by_axis_microvolt_per_K": {"a": {"300 K": [-428, -239, -75, -24], "600 K": [-61, -256, -149, -55], "900 K": [12, -60, -189, -87]}, "c": {"300 K": [-438, -247, -80, -32], "600 K": [-134, -282, -160, -64], "900 K": [-73, -137, -209, -94]}}, "conductivity_over_relaxation_time_1e18_per_ohm_m_s": {"300 K": [0.22, 2.1, 17, 88], "600 K": [1.0, 2.0, 15, 84], "900 K": [4.3, 4.6, 13, 80]}, "conductivity_over_relaxation_time_by_axis_1e18_per_ohm_m_s": {"a": {"300 K": [0.24, 2.4, 19, 91], "600 K": [1.2, 2.2, 16, 87], "900 K": [4.9, 5.1, 14, 83]}, "c": {"300 K": [0.16, 1.6, 13, 82], "600 K": [0.76, 1.5, 12, 78], "900 K": [3.1, 3.4, 11, 74]}}, "undoped_seebeck_coefficient_microvolt_per_K": {"300 K": -70, "600 K": -27, "900 K": 0}, "undoped_seebeck_coefficient_with_scattering_by_density_of_states_microvolt_per_K": {"300 K": -10, "600 K": -51, "900 K": -45}, "undoped_seebeck_coefficient_by_axis_microvolt_per_K": {"a": {"300 K": -61, "600 K": -8, "900 K": 21}, "c": {"300 K": -96, "600 K": -86, "900 K": -65}}, "undoped_conductivity_over_relaxation_time_1e18_per_ohm_m_s": {"300 K": 0.029, "600 K": 1.0, "900 K": 4.3}, "undoped_conductivity_over_relaxation_time_by_axis_1e18_per_ohm_m_s": {"a": {"300 K": 0.033, "600 K": 1.2, "900 K": 4.9}, "c": {"300 K": 0.021, "600 K": 0.73, "900 K": 3.1}}, "undoped_carriers_of_each_sign_per_cm3": {"300 K": 7.4e+16, "600 K": 3.2e+18, "900 K": 1.7e+19}, "fermi_level_above_the_conduction_band_bottom_eV": {"300 K": [-0.08, -0.01, 0.1, 0.35], "600 K": [-0.13, -0.08, 0.07, 0.33], "900 K": [-0.14, -0.11, 0.02, 0.31]}, "conductivity_mass_in_electron_masses": {"300 K": [0.13, 0.13, 0.17, 0.32], "600 K": [0.16, 0.17, 0.19, 0.34], "900 K": [0.21, 0.21, 0.22, 0.35]}, "seebeck_mass_in_electron_masses": {"300 K": [0.64, 0.63, 0.57, 0.88], "600 K": [0.64, 0.64, 0.67, 0.97], "900 K": [0.72, 0.73, 0.76, 1.0]}, "highest_power_factor_over_relaxation_time_1e10_W_per_m_K2_s": {"300 K": 14, "600 K": 36, "900 K": 67}, "doping_at_that_power_factor_per_cm3": {"300 K": 3e+19, "600 K": 3e+20, "900 K": 5e+20}, "seebeck_coefficient_at_that_power_factor_microvolt_per_K": {"300 K": -166, "600 K": -97, "900 K": -121}, "with_a_coefficient_of_at_least_100_microvolt_per_K": {"highest_power_factor_over_relaxation_time_1e10_W_per_m_K2_s": {"600 K": 36}, "doping_at_that_power_factor_per_cm3": {"600 K": 3e+20}, "seebeck_coefficient_at_that_power_factor_microvolt_per_K": {"600 K": -101}}, "gap_of_these_bands_eV": 0.28}, "structure": {"cell": {"a": 9.36, "c": 5.984}, "sites": [["Sn", "8c", 0.1005, 0.3005, 0], ["Ge", "2a", 0, 0, 0.4804], ["Se", "2a", 0, 0, 0.0498], ["Se", "8c", 0.099, 0.2902, 0.525]], "relaxed_in": "r²SCAN+rVV10", "starting_structure": "a calculated one from the Alexandria database"}, "ground_state": {"method": "r²SCAN+rVV10", "program": "dft", "energy_above_hull_meV_per_atom": 54, "magnetic_order": "none"}, "notes_on_the_results": {"notes": ["The undoped crystal's own electrons and holes change the coefficient by 10 μV/K or more up to 10¹⁹ per cm³ at 600 K and up to 10²⁰ at 900 K, and the second set's often at heavier doping and lower temperature too. Those values hang on the gap, and on giving electrons and holes the same relaxation time. r²SCAN usually makes a gap too narrow. HSE06 gives these bands a gap of 0.34 eV.", "The bands have a gap of 0.28 eV, against a gap of 0.44 eV without spin–orbit coupling.", "Within 0.3 eV of their bottom, the conduction bands have minima at a point near k = (0.07, 0.4, 0.5) (8 valleys, in one spin–orbit branch) and at a point near k = (0.39, 0.04, 0.46) (4 valleys, in one spin–orbit branch, 0.19 eV higher). Here k is in the reciprocal axes of the conventional cell. Valleys with a barrier of under 15 meV between them count as one. Where the coupling parts the spins, a valley that is named for a point may lie beside it.", "The highest power factor is sought among the dopings of 10¹⁷ to 10²¹ per cm³ that give the coefficient the carriers' own sign, and leave the Fermi level within 0.5 eV of the gap. At 600 K its coefficient is under 100 μV/K in size, so the carriers' own conduction of heat would leave a poor thermoelectric.", "The remaining notes are on the crystal's structure and ground state.", "In r²SCAN+rVV10, a gap as narrow as this crystal's is often half the real one, or less."]}, "run_times": {"this_property": ["r²SCAN single point, 2 runs (10 atoms): 9 s (32 k-points) and 19 s (160 k-points) on 4 vCPUs (AMD EPYC).", "r²SCAN single point with band energies, 3 runs (10 atoms, 96 k-points): from 12 s (bands at 119 k-points) to 15 s (bands at 92 k-points) on 16 vCPUs (AMD EPYC), summing to 41 s.", "r²SCAN single point with band energies, 2 runs (10 atoms, 96 k-points): 14 s (bands at 17 k-points) and 17 s (bands at 44 k-points) on 4 vCPUs (AMD EPYC).", "r²SCAN+SOC single point with band energies, 6 runs (10 atoms, 81 k-points): from 29 s (bands at 28 k-points) to 2.8 min (bands at 129 k-points) on 16 vCPUs (Intel Xeon), summing to 8.0 min.", "BoltzTraP2, band interpolation and Boltzmann transport (10 atoms, 20 bands, 670 irreducible k-points): 21 s on 4 vCPUs (Intel Xeon).", "BoltzTraP2, band interpolation and search for valleys (10 atoms, 20 bands, 670 irreducible k-points): 12 s on 4 vCPUs (Intel Xeon).", "Together these used 2.4 vCPU-hours."]}}